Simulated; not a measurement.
{"film": "amorphous Ga–Zn oxide (Ga:Zn = 1:5)", "defect": "two H in an oxygen vacancy", "method": "Plane-wave PAW DFT in our DFT code, at the one k-point (¼, ¼, ¼) and at the film's own fixed lattice. r²SCAN found the structures, with the middle of a smooth cutoff at 330 eV in the searches and then at 540 eV. HSE06, DD-PBE0 and HISS are single points at those structures, at 510 eV. DD-PBE0 has 1/ε∞ = 0.288 of exact exchange, by the film's calculated ε∞, and HISS is a double range-separated hybrid. An even number of electrons was relaxed without spin, and then tested for a lower magnetic state in r²SCAN, but in the hybrids only at saddles with a narrow gap. \"HSE06, relaxed\" is no single point, but has each structure converged again in HSE06. At each charge DFT relaxed starting structures about the site, and for a full shell that stayed there a learned potential proposed more. The lowest form at the site was taken, which needn't be the lowest in the cell. Where hops were searched, it then settled, step by step, into any lower minimum that it reaches with its electrons kept, either over less than 0.2 eV or, if that minimum is no hop away, by a way no higher than its lowest hop. Values are for the settled form unless they say otherwise. At charge 0 only forms with both H on metals were searched, and others may lie lower. At +2, which was searched less widely, the pair is H₂, or one H on metal with a hydroxyl near it. A formation energy has the Fermi level at the conduction edge, counts O from ½O₂ and H from ½H₂ at rest, and has Kumagai and Oba's correction for a charge's images. A level (q/q′) is the Fermi level at which those charges tie. Levels are counted from the same method's conduction edge in the perfect cell, with its atoms at rest, so a negative one is in the gap and a positive one in the band. A hop moves an O or H by over 1.5 Å to another site, or changes what an H is bonded to. It keeps any trapped electrons at every minimum and saddle on its way, and in r²SCAN has a barrier back of at least 0.15 eV. Its barrier is r²SCAN's highest saddle over the start, with no zero-point energy or correction for images. Where it has several, those within 0.1 eV of that one were tested too, and some lower ones, as where its prefactor is large. Its rate adds the waiting time over any of them that lengthens the wait by a quarter or more in some method. An untested one may still be the slowest. A rate is along that one way, and counts no time in any minimum but the start. A hop's end may fall further. A single hop may be undone, so these aren't the activation energies of diffusion. Rates are from harmonic transition-state theory with quantum modes and no thermal expansion, times Skodje and Truhlar's tunnelling factor for a parabolic barrier. A prefactor is one saddle's rate divided by exp(−barrier/kT), so it includes the zero-point energy, which the barrier leaves out. Every method's rate has r²SCAN's prefactor, in which any other mode within 15 cm⁻¹ of zero counts as 15. A site that has no such form, as one that traps nothing, has no value. A hop is a site's lowest of its sort in r²SCAN, even where the defect would sooner ionise. A site has no value where none of that sort was converged, and may have none where its search suggests a lower one, so those that have one needn't be typical. Nor has it one in a method in which the hop is shallow, with a filled level at its start or a counted saddle over the conduction edge or within 0.3 eV of it. Two sites of a cell that give the same values, as where they lead to one form, count once. Each quantity is over the sites that have it in all the methods shown, and a method that lacks over a fifth of its sites isn't shown. Sites are grouped by the metals about the vacant site, the hydroxyl's O or the hydride, and for a level about the O that was taken out.", "film's_making": "The film is modelled by 7 cubic, periodic and stoichiometric cells of 150 atoms, with no surface and no hydrogen of their own. A learned potential cooled each from a melt, at 30 K/ps from 1,900 to 700 K, at no pressure. Most compositions were cooled more slowly, but those like this one then tend to crystallise. 1 more of this film's cells was dropped for beginning to crystallise. r²SCAN relaxed the cells to zero pressure, though a cube keeps a shear stress of about 1 GPa, and aged them: it put a vacancy (neutral, and +2) or a proton at each O, or a hydride beside each metal atom, relaxed, undid that and relaxed again, and kept any form that was over 0.04 eV lower with no O–O or metal–metal bond. A wider search can still find lower ones. A sputtered or ALD film isn't made so, and its structure may differ.", "known_errors": {"levels": "At 34 sites r²SCAN's search was repeated with twice the effort and another seed. Of their 60 forms, 49 kept their energy within 0.05 eV. Seven came out lower, by up to 0.4 eV (about 30% of r²SCAN's gap), and four higher, by up to 0.75. Forms in five compositions were relaxed again in cells eight times as large, in r²SCAN at the lower cutoff and with no new search. Some bare vacancies then gave their electrons to the band, and fell by 0.4 to 1.5 eV (30% of r²SCAN's gap or more), so the small cell can hold forms that a film wouldn't. They were all three neutral ones whose filled level lay within 0.3 eV of the conduction edge, three of 13 from there to 0.7, and seven of nine at +1 within 0.6, but none of 13 deeper forms. With electrons kept at the defect, 39 levels moved by 0.05 eV (root mean square; 4% of that gap), and 81 formation energies by 0.06, but 20 others, in which more than five atoms move over 0.5 Å, by 0.18 (15%). At the same structures, 16 r²SCAN levels differed in VASP by 0.04 eV, and 40 formation energies by 0.07 (root mean squares; 3 and 5% of the gap). From each method's conduction edge, 29 levels lay on average 0.57 eV higher in r²SCAN than in the RPA with G₀W₀'s edge, and 0.40 higher in HSE06 (19 and 14% of G₀W₀'s gap). DD-PBE0's and HISS's differed from the RPA's by 2 and 5% of it (root mean squares), though their gaps are 17% wider.", "hops": "At 34 sites r²SCAN's search was repeated with twice the effort and another seed. Of their 50 lowest barriers, 37 stayed within 0.05 eV. The rest moved by a median of 24%, and three several-fold, mostly as the defect began in another form. At the full cutoff and with opposite finite differences, 12 hops' r²SCAN prefactors moved by 0.08 of a decade (root mean square; 20%), but the harmonic approximation itself wasn't tested. Converged again in cells eight times as large, in r²SCAN at the lower cutoff, 61 barriers moved by 0.10 eV (root mean square; 12% of their mean), and most where the defect rearranges the film widely. Nine more had saddles whose filled level lay over r²SCAN's conduction edge or within 0.3 eV of it, and at least four of those ionised. Even with their electrons kept at the defect, the nine fell by 25% on average (17% in HSE06 at those structures), and two by over 75%. At the same structures, 31 r²SCAN barriers differed in VASP by 0.05 eV (root mean square; 6%). Against the RPA at the same structures, 36 barriers of defects with H were on average 12% lower in r²SCAN, and 7 to 8% in HSE06 and DD-PBE0, while HISS's scattered by 12%. For 24 of bare vacancies, the root mean square difference was 5% in HSE06 and DD-PBE0, 10% in r²SCAN and 14% in HISS."}, "lab_check": {"levels": "We found no measured thermodynamic level or formation energy of this defect in an amorphous film, so those and their trends with composition are unchecked. HSE06's gap of amorphous InGaZnO₄ is 21% under measured ones, and DD-PBE0's and HISS's are 8 to 9% over.", "hops": "We found no measured barrier or rate that is known to be this defect's, so these values are unchecked. Models of films' anneals and transistors' drift that were built on like calculations have missed their tests against measurements."}, "density_g/cm³": 5.27, "sites": "7 in 7 cells, each chosen at random, apart from its cell's others", "mean_gap_eV": {"r²SCAN": 1.33, "HSE06": 2.52, "DD-PBE0": 3.59, "HISS": 3.41, "HSE06, relaxed": 2.55}, "sites_that_trap_no_further_electrons_in_r²SCAN,_which_alone_searched_them": 0, "other_sites_by_their_stable_charge_at_the_conduction_edge,_before_any_hop": {"r²SCAN": {"+2": 5, "0": 2}, "HSE06": {"+2": 4, "0": 3}, "DD-PBE0": {"0": 7}, "HISS": {"0": 6, "+2": 1}, "HSE06, relaxed": {"+2": 4, "0": 3}}, "the level (+2/0) from the conduction edge, in eV": {"sites": 7, "mean": {"r²SCAN": 0.21, "HSE06": -0.02, "DD-PBE0": -0.47, "HISS": -0.4, "HSE06, relaxed": -0.03}, "standard_deviation": {"r²SCAN": 0.29, "HSE06": 0.32, "DD-PBE0": 0.33, "HISS": 0.36, "HSE06, relaxed": 0.32}, "least": {"r²SCAN": -0.29, "HSE06": -0.55, "DD-PBE0": -1.01, "HISS": -0.97, "HSE06, relaxed": -0.57}, "most": {"r²SCAN": 0.53, "HSE06": 0.37, "DD-PBE0": -0.07, "HISS": 0.07, "HSE06, relaxed": 0.36}}, "the level (+2/0) from the conduction edge once each charge has made the most downhill of its lowest few hops, if any, in eV": {"sites": 7, "mean": {"r²SCAN": 0.19, "HSE06": -0.04, "DD-PBE0": -0.49, "HISS": -0.41, "HSE06, relaxed": -0.06}, "standard_deviation": {"r²SCAN": 0.28, "HSE06": 0.32, "DD-PBE0": 0.32, "HISS": 0.35, "HSE06, relaxed": 0.32}, "least": {"r²SCAN": -0.29, "HSE06": -0.55, "DD-PBE0": -1.01, "HISS": -0.97, "HSE06, relaxed": -0.57}, "most": {"r²SCAN": 0.51, "HSE06": 0.37, "DD-PBE0": -0.07, "HISS": 0.07, "HSE06, relaxed": 0.36}}, "the formation energy at charge +2, in eV": {"sites": 7, "mean": {"r²SCAN": 2.88, "HSE06": 3.28, "DD-PBE0": 4.21, "HISS": 4.22, "HSE06, relaxed": 3.31}, "standard_deviation": {"r²SCAN": 0.33, "HSE06": 0.34, "DD-PBE0": 0.35, "HISS": 0.36, "HSE06, relaxed": 0.35}, "least": {"r²SCAN": 2.36, "HSE06": 2.72, "DD-PBE0": 3.63, "HISS": 3.63, "HSE06, relaxed": 2.74}, "most": {"r²SCAN": 3.22, "HSE06": 3.61, "DD-PBE0": 4.52, "HISS": 4.6, "HSE06, relaxed": 3.64}}, "the formation energy at charge 0, in eV": {"sites": 7, "mean": {"r²SCAN": 3.31, "HSE06": 3.25, "DD-PBE0": 3.27, "HISS": 3.43, "HSE06, relaxed": 3.25}, "standard_deviation": {"r²SCAN": 0.57, "HSE06": 0.63, "DD-PBE0": 0.65, "HISS": 0.72, "HSE06, relaxed": 0.63}, "least": {"r²SCAN": 2.64, "HSE06": 2.5, "DD-PBE0": 2.51, "HISS": 2.58, "HSE06, relaxed": 2.51}, "most": {"r²SCAN": 4.02, "HSE06": 4.08, "DD-PBE0": 4.11, "HISS": 4.29, "HSE06, relaxed": 4.07}}, "the energy of filling the same site's vacancy from H₂, from charge 0 to 0, for each H and with electrons at the conduction edge, in eV": {"sites": 6, "mean": {"r²SCAN": -0.14, "HSE06": -0.1, "DD-PBE0": -0.14, "HISS": -0.23, "HSE06, relaxed": -0.1}, "standard_deviation": {"r²SCAN": 0.22, "HSE06": 0.24, "DD-PBE0": 0.24, "HISS": 0.26, "HSE06, relaxed": 0.24}, "least": {"r²SCAN": -0.46, "HSE06": -0.46, "DD-PBE0": -0.48, "HISS": -0.54, "HSE06, relaxed": -0.46}, "most": {"r²SCAN": 0.14, "HSE06": 0.18, "DD-PBE0": 0.16, "HISS": 0.1, "HSE06, relaxed": 0.18}}, "the energy of filling the same site's vacancy from H₂, from charge +2 to 0, for each H and with electrons at the conduction edge, in eV": {"sites": 6, "mean": {"r²SCAN": -0.29, "HSE06": -0.53, "DD-PBE0": -1.01, "HISS": -0.99, "HSE06, relaxed": -0.55}, "standard_deviation": {"r²SCAN": 0.31, "HSE06": 0.35, "DD-PBE0": 0.34, "HISS": 0.37, "HSE06, relaxed": 0.35}, "least": {"r²SCAN": -0.81, "HSE06": -1.06, "DD-PBE0": -1.53, "HISS": -1.52, "HSE06, relaxed": -1.08}, "most": {"r²SCAN": 0.1, "HSE06": -0.04, "DD-PBE0": -0.52, "HISS": -0.43, "HSE06, relaxed": -0.06}}, "the barrier of the lowest hop found at charge 0 (H moves among the metals), in eV": {"sites": 7, "mean": {"r²SCAN": 0.77, "HSE06": 0.79, "DD-PBE0": 0.8, "HISS": 0.88, "HSE06, relaxed": 0.79}, "standard_deviation": {"r²SCAN": 0.42, "HSE06": 0.4, "DD-PBE0": 0.4, "HISS": 0.37, "HSE06, relaxed": 0.4}, "least": {"r²SCAN": 0.25, "HSE06": 0.27, "DD-PBE0": 0.3, "HISS": 0.44, "HSE06, relaxed": 0.28}, "most": {"r²SCAN": 1.42, "HSE06": 1.46, "DD-PBE0": 1.45, "HISS": 1.44, "HSE06, relaxed": 1.46}}, "log10 of the rate per second of the lowest hop found at charge 0 (H moves among the metals), at 100 °C": {"sites": 7, "mean": {"r²SCAN": 3.3, "HSE06": 3.1, "DD-PBE0": 2.9, "HISS": 1.8, "HSE06, relaxed": 3.1}, "standard_deviation": {"r²SCAN": 5.7, "HSE06": 5.4, "DD-PBE0": 5.3, "HISS": 4.9, "HSE06, relaxed": 5.4}}, "log10 of the rate per second of the lowest hop found at charge 0 (H moves among the metals), at 250 °C": {"sites": 7, "mean": {"r²SCAN": 6.2, "HSE06": 6.0, "DD-PBE0": 5.9, "HISS": 5.1, "HSE06, relaxed": 6.0}, "standard_deviation": {"r²SCAN": 4.1, "HSE06": 3.8, "DD-PBE0": 3.8, "HISS": 3.5, "HSE06, relaxed": 3.8}}, "log10 of the rate per second of the lowest hop found at charge 0 (H moves among the metals), at 400 °C": {"sites": 7, "mean": {"r²SCAN": 7.8, "HSE06": 7.6, "DD-PBE0": 7.5, "HISS": 7.0, "HSE06, relaxed": 7.6}, "standard_deviation": {"r²SCAN": 3.2, "HSE06": 3.0, "DD-PBE0": 2.9, "HISS": 2.7, "HSE06, relaxed": 3.0}}, "the barrier of the lowest hop found at charge 0 (from two H on metals to one H on metal and a hydroxyl), in eV": {"sites": 4, "mean": {"r²SCAN": 1.67, "HSE06": 1.76, "DD-PBE0": 1.83, "HISS": 2.02, "HSE06, relaxed": 1.76}, "standard_deviation": {"r²SCAN": 0.49, "HSE06": 0.49, "DD-PBE0": 0.48, "HISS": 0.5, "HSE06, relaxed": 0.49}, "least": {"r²SCAN": 1.21, "HSE06": 1.3, "DD-PBE0": 1.37, "HISS": 1.57, "HSE06, relaxed": 1.3}, "most": {"r²SCAN": 2.22, "HSE06": 2.34, "DD-PBE0": 2.4, "HISS": 2.67, "HSE06, relaxed": 2.33}}, "the barrier of the lowest hop found at charge 0 (from two H on metals to H₂), in eV": {"sites": 5, "mean": {"r²SCAN": 1.94, "HSE06": 2.08, "DD-PBE0": 2.18, "HISS": 2.42, "HSE06, relaxed": 2.08}, "standard_deviation": {"r²SCAN": 0.31, "HSE06": 0.33, "DD-PBE0": 0.33, "HISS": 0.4, "HSE06, relaxed": 0.33}, "least": {"r²SCAN": 1.55, "HSE06": 1.72, "DD-PBE0": 1.8, "HISS": 1.94, "HSE06, relaxed": 1.72}, "most": {"r²SCAN": 2.42, "HSE06": 2.62, "DD-PBE0": 2.71, "HISS": 3.02, "HSE06, relaxed": 2.61}}, "log10 of the rate per second of the lowest hop found at charge 0 (from two H on metals to H₂), at 100 °C": {"sites": 5, "mean": {"r²SCAN": -10.9, "HSE06": -12.9, "DD-PBE0": -14.2, "HISS": -17.5, "HSE06, relaxed": -12.9}, "standard_deviation": {"r²SCAN": 4.4, "HSE06": 4.8, "DD-PBE0": 4.8, "HISS": 5.6, "HSE06, relaxed": 4.7}}, "log10 of the rate per second of the lowest hop found at charge 0 (from two H on metals to H₂), at 250 °C": {"sites": 5, "mean": {"r²SCAN": -3.8, "HSE06": -5.2, "DD-PBE0": -6.1, "HISS": -8.4, "HSE06, relaxed": -5.2}, "standard_deviation": {"r²SCAN": 3.2, "HSE06": 3.5, "DD-PBE0": 3.5, "HISS": 4.0, "HSE06, relaxed": 3.5}}, "log10 of the rate per second of the lowest hop found at charge 0 (from two H on metals to H₂), at 400 °C": {"sites": 5, "mean": {"r²SCAN": 0.2, "HSE06": -0.9, "DD-PBE0": -1.6, "HISS": -3.4, "HSE06, relaxed": -0.9}, "standard_deviation": {"r²SCAN": 2.6, "HSE06": 2.8, "DD-PBE0": 2.8, "HISS": 3.2, "HSE06, relaxed": 2.8}}}